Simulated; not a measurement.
{"formula": "YRu2P2", "space_group": "I4/mmm", "property": "orbital make-up of the electronic states", "method": {"name": "r²SCAN, with Löwdin's projections of the states", "program": "our DFT code", "known_error": "In our tests on 61 crystals, our DFT code and VASP agreed within 0.05 eV on a centre and 1 point on a share nine times in ten, but another choice of orbitals often changes a share by 10 to 60% of itself, and typically moves a centre by 0.1 eV, or by 0.3 for an early metal's d and 0.7 for a metal's p."}, "notes": ["Our DFT code projects the states on free atoms' orbitals, made orthogonal by Löwdin's method, and our own script averages over energy, so counts and shares are approximate.", "A shell's centre is the mean energy of the middle 80% of its filled states, over all its element's atoms, and its marks are the means around their 10% and 90% points. Its count includes its share of the bonds, so a formally empty shell has one too.", "Energies are from the Fermi level, and states are counted down to −12 eV, or −17 for Y 4d and P 3p. A shell may have gaps between its marks, so its centre is a mean and needn't be a level. Weight in a distant band can pull a mark far out, and the centre too.", "Densities of states are of both spins, and are converged to about 5%, except beside narrow peaks and in dips. Those at the Fermi level are averaged over about 0.1 eV, so beside a steep edge they take in its tail.", "The rest of the states lies in shells that aren't named, such as most elements' outer s, or in no orbital, as between the atoms. Most metals' empty p shells aren't projected on, so their neighbours' counts and shares take in part of that weight.", "The d shell of Y is wide enough to take in part of the neighbours' states, so its weight in the filled states and at the Fermi level can be too high."], "structure": {"cell": {"a": 4.029, "c": 9.579}, "sites": [["Y", "2a", 0, 0, 0], ["Ru", "4d", 0, 0.5, 0.25], ["P", "4e", 0, 0, 0.3739]], "relaxed_in": "r²SCAN", "starting_structure": "a calculated one from the Materials Project"}, "values": {"filled_shells": {"Y 4d": {"electrons_per_atom": 2.1, "centre_eV": -3.32, "lower_mark_eV": null, "upper_mark_eV": -0.5}, "Ru 4d": {"electrons_per_atom": 7.4, "centre_eV": -3.29, "lower_mark_eV": -6.3, "upper_mark_eV": -1.1}, "P 3p": {"electrons_per_atom": 3.4, "centre_eV": -5.55, "lower_mark_eV": -7.6, "upper_mark_eV": -2.7}}, "states_at_the_fermi_level_per_eV_per_atom": 0.38, "mean_states_per_eV_per_atom_in_ranges_from_the_fermi_level": {"−1.5 to 0 eV": 0.5, "−0.3 to 0 eV": 0.37, "0 to 0.3 eV": 0.3, "0 to 1.5 eV": 0.52}, "shares_at_the_fermi_level_percent": {"Ru 4d": 49, "Y 4d": 24, "P 3p": 15, "the rest": 12}, "states_at_the_fermi_level_per_eV_per_atom_of_its_element": {"Y 4d": 0.45, "Ru 4d": 0.46, "P 3p": 0.14}}, "ground_state": {"method": "r²SCAN", "program": "our DFT code", "energy_above_hull_meV_per_atom": 0, "magnetic_order": "none"}, "notes_on_the_results": {"notes": ["Part of Y 4d lies far down, among the s bands, which pull its lower mark down to −9.6 eV, so that isn't given as a value.", "Within 1.5 eV of the Fermi level the density of states, per eV and atom and averaged over about 0.1 eV, is highest (0.94) at +1.25 eV. Within 1.5 eV of the Fermi level it is lowest (0.29) at +0.20 eV."]}, "run_times": {"this_property": ["Our DFT code, r²SCAN single point with density of states (5 atoms, 10×10×10 k-mesh, 18×18×18 k-mesh for the density of states): 30 s on 4 vCPUs (Intel Xeon)."]}}